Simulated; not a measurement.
{"formula": "C7H5N5", "space_group": "P2_1/m", "property": "relaxed structure and formation energy", "method": {"name": "r²SCAN+rVV10", "program": "dft", "known_error": "On molecular and organic crystals with hydrogen in our tests, none with a Hubbard U, it put 14 formation energies 0.1 eV per atom below their measured enthalpies, and made volumes 5% too small, on average. Its competing phases and elements may have used any of our builds. Put on one zero, their energies agreed within 0.13 meV per atom in nine of ten, but about one magnetic run in fifty ended in another state."}, "notes": ["The hull is built from a list of measured and predicted phases of these elements, in the same method. Most of those were relaxed by a learned potential and then loosely by DFT, which in a few left the potential's cell as it was.", "The formation energy leaves out zero-point energy, which matters with so much hydrogen.", "The cohesive energy is relative to free atoms, and not to free molecules.", "An organic compound can lie far above the hull and still keep, since its bonds change only over high barriers.", "The groups are judged by their atoms' distances, and leave out bonds to metals.", "A label such as C1 counts that element's sites, in the structure's order.", "The formation energy is relative to graphite, H₂ molecules and N₂ molecules.", "Our list of phases has no other structure of this formula, so none was compared.", "In a crystal of molecules, the gap in r²SCAN+rVV10 was typically 35 to 45% narrower than by G₀W₀ in our tests."], "values": {"formation_energy_eV_per_atom": 0.102, "energy_above_hull_meV_per_atom": 272, "cohesive_energy_eV_per_atom": 5.17, "band_gap_eV": 3.56, "gap_is_direct": false, "least_direct_gap_eV": 3.7, "density_g_per_cm3": 1.55, "volume_Å3_per_atom": 10.03, "magnetic_order": "none", "covalent_groups_of_non_metals_per_formula_unit": {"C7H5N5": 1}, "dimensions_of_bonding": 0, "is_polar": false, "nearest_neighbours_Å": {"C–H": 1.08, "C–N": 1.16, "N–N": 1.35, "C–C": 1.39}, "neighbours": {"C1": "1 H at 1.08 Å and 2 N at 1.33 and 1.35 Å (N–C–N 116°)", "C2": "1 N at 1.16 Å and 1 C at 1.41 Å (N–C–C 176°)", "C3": "1 H at 1.08 Å, 1 N at 1.31 Å and 1 C at 1.42 Å (N–C–C 124°)", "C4": "3 C (1 at 1.39, 1 at 1.41 and 1 at 1.42 Å)", "C5": "3 N (2 at 1.33 and 1 at 1.40 Å)", "C6": "1 N at 1.35 Å and 2 C at 1.39 and 1.48 Å", "C7": "3 H at 1.09 Å and 1 C at 1.48 Å", "H1, H2, H3 and H4": "1 C at 1.08 to 1.09 Å", "N1": "1 C at 1.33 Å and 1 N at 1.35 Å (C–N–N 102°)", "N2": "1 C at 1.16 Å", "N3 and N5": "2 C at 1.31 to 1.35 Å (103 to 116° apart)", "N4": "1 N at 1.35 Å and 2 C at 1.35 and 1.40 Å"}, "lowest_mixture_of_other_formulas": [{"formula": "C3H6N6", "space_group": "P2_1/c", "share_of_atoms": 0.735, "formation_energy_eV_per_atom": -0.23}, {"formula": "C", "share_of_atoms": 0.265}], "energy_above_that_mixture_meV_per_atom": 272}, "measured": ["Measured at an unlisted temperature: a = 7.105 Å, b = 6.413 Å, c = 8.190 Å and β = 96.82° (Acta Crystallographica E, 2006; COD 2208549). The relaxed volume is 8.0% smaller. In the measured cell, the relaxed fractional coordinates put every atom but H within 0.24 Å of its measured place, and every H within 0.39 Å. A measured place of H is often rough, above all where it was found with X-rays, which hardly see H and put it too near the atom that it is bonded to.", "Measured: volume 10.90 Å³/atom (296 K, diffraction)."], "structure": {"cell": {"a": 6.898, "b": 6.096, "c": 8.152, "beta": 95.74}, "sites": [["C", "2e", 0.0002, 0.25, 0.1324], ["C", "2e", 0.4415, 0.25, 0.5701], ["C", "2e", 0.4332, 0.25, 0.8668], ["C", "2e", 0.544, 0.25, 0.7293], ["C", "2e", 0.7032, 0.25, 0.0447], ["C", "2e", 0.7459, 0.25, 0.7523], ["C", "2e", 0.8825, 0.25, 0.6241], ["H", "2e", 0.1328, 0.25, 0.2157], ["H", "2e", 0.2754, 0.25, 0.8462], ["H", "2e", 0.8056, 0.25, 0.5008], ["H", "4f", 0.0225, 0.6061, 0.3606], ["N", "2e", 0.0087, 0.25, 0.9703], ["N", "2e", 0.3468, 0.25, 0.4447], ["N", "2e", 0.509, 0.25, 0.0213], ["N", "2e", 0.8183, 0.25, 0.9127], ["N", "2e", 0.8204, 0.25, 0.1845]], "relaxed_in": "r²SCAN+rVV10", "before_relaxation": {"source": "a measured one from the Crystallography Open Database", "space_group": "P2_1/m", "cell": {"a": 7.105, "b": 6.413, "c": 8.19, "beta": 96.82}, "sites": [["C", "2e", 0.023, 0.25, 0.1295], ["C", "2e", 0.4506, 0.25, 0.5799], ["C", "2e", 0.4606, 0.25, 0.8799], ["C", "2e", 0.5589, 0.25, 0.7396], ["C", "2e", 0.7329, 0.25, 0.0508], ["C", "2e", 0.7534, 0.25, 0.7566], ["C", "2e", 0.8792, 0.25, 0.6248], ["H", "2e", 0.1353, 0.25, 0.2006], ["H", "2e", 0.3288, 0.25, 0.8627], ["H", "2e", 0.807, 0.25, 0.519], ["H", "4f", 0.038, 0.625, 0.364], ["N", "2e", 0.0243, 0.25, 0.968], ["N", "2e", 0.3565, 0.25, 0.4577], ["N", "2e", 0.541, 0.25, 0.0318], ["N", "2e", 0.8342, 0.25, 0.9157], ["N", "2e", 0.8528, 0.25, 0.1871]]}}, "notes_on_the_results": {"notes": ["DFT reaches this structure both by itself and after a learned potential has taken the relaxation's first steps. No distortion of lower symmetry was looked for, except any that an order of spins or orbitals brings, so the crystal may be unstable against one.", "Its volume ends 8% smaller than in the measured structure from which it began. The calculation leaves out thermal and zero-point expansion.", "The strongest bonds, judged by their lengths, form separate C₇H₅N₅ groups, and the shortest contact between those is H–N at 2.19 Å. Between atoms other than H it is N–N at 3.07 Å.", "No moments survive from a start with parallel spins.", "The band gap is indirect, from the zone-boundary point k = (0.5, 0, −0.5) to a point near k = (0, 0.27, 0). The least direct gap lies at a point near k = (0.36, 0, −0.47). Here k is in the reciprocal axes of the conventional cell."]}, "run_times": {"relaxation_and_ground_state": ["The learned potential PET-MAD, first guess at the structure, which DFT may not use (34 atoms): 23 s on 4 vCPUs (AMD EPYC).", "r²SCAN+rVV10 single point, 2 runs (34 atoms, 30 k-points, spin-polarised): 8 to 11 s each on 16 vCPUs (AMD EPYC).", "r²SCAN+rVV10 relaxation, 4 runs (34 atoms): from 8 s (120 k-points, 2 steps) to 22 s (30 k-points, 14 steps) on 16 vCPUs (AMD EPYC), summing to 54 s.", "r²SCAN+rVV10 single point with band energies, 2 runs (34 atoms, 36 k-points): 7 s (bands at 25 k-points) and 12 s (bands at 85 k-points) on 16 vCPUs (AMD EPYC).", "Together these used 26 vCPU-minutes."]}}